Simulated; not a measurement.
{"formula": "AcHg2Al2", "space_group": "P4/nmm", "property": "optical response and colour of a metal", "method": {"name": "r²SCAN", "program": "dft", "known_error": "In our tests on 21 metals, its reflectance near 633 nm missed the measured one by 4 percentage points in the median, but by 19 to 28 in copper, TiN and AuAl₂, and in an earlier test by 38 in VN."}, "notes": ["The spectrum is that of independent particles, without local fields or spin–orbit coupling. The free electrons' damping isn't calculated, but taken as 0.1 eV. The transitions between bands are smeared by 0.1 eV, and their lifetimes, which would smooth peaks and dips, are left out.", "A reflectance is a flat surface's at normal incidence, and the colour is that of its mirror reflection in daylight. They and ε are means over polarisations. The film is free-standing and has that mean ε, and the sunlight is AM1.5G. The sphere is far smaller than the wavelength, and a value for a range is a mean over photon energy.", "The lowest plasmon is taken as the first energy at which ε₁ rises through zero with an ε₂ under 2, or under 5 if that zero is sharp. The strongest peak of energy loss can lie far higher. Over 8 eV ε₁ often grazes zero, so the plasmon can be many eV wide, and another zero could have counted. Its energy hasn't been tested against measurement."], "values": {"unscreened_plasma_energy_of_free_electrons_eV": 4.72, "least_unscreened_plasma_energy_over_polarisations_eV": 3.78, "polarisation_of_plasmon_and_onset": "across c", "lowest_plasmon_eV": 10.59, "interband_onset_eV": null, "reflectance_percent": {"450 nm": 57, "550 nm": 58, "633 nm": 58, "650 nm": 57}, "permittivity_at_633_nm": {"ε1": 0.61, "ε2": 27}, "interband_ε2": {"0.5 eV": 50, "0.75 eV": 38, "1 eV": 24, "1.25 eV": 23, "1.5 eV": 23, "2 eV": 26, "3 eV": 19, "5 eV": 5.0}, "colour_CIELAB": {"L*": 80, "a*": 1, "b*": 0, "C*": 1}, "sunlight_absorbed_by_an_opaque_piece_percent": 40, "daylight_through_a_10_nm_film_percent": 18, "width_of_hyperbolic_range_eV": 0.0, "absorption_of_a_small_sphere_in_water_um2_per_um3": {"400 to 700 nm": 12, "700 to 1350 nm": 5.6}, "mean_interband_ε2_from_800_to_2500_nm": 30}, "structure": {"origin_choice": 2, "cell": {"a": 4.611, "c": 11.153}, "sites": [["Ac", "2c", 0.25, 0.25, 0.2485], ["Hg", "2a", 0.75, 0.25, 0], ["Hg", "2c", 0.25, 0.25, 0.6315], ["Al", "2b", 0.75, 0.25, 0.5], ["Al", "2c", 0.25, 0.25, 0.8683]], "relaxed_in": "r²SCAN", "starting_structure": "a calculated one from the Alexandria database"}, "ground_state": {"method": "r²SCAN", "program": "dft", "energy_above_hull_meV_per_atom": 0, "magnetic_order": "none"}, "notes_on_the_results": {"notes": ["The free electrons' plasma energy is 4.72 eV (5.1 across c and 3.8 along c). The plasmon is given for light polarised across c, where the crystal conducts best. That polarisation's ε₁ first rises through zero at 1.33 eV, but with an ε₂ of 24 that is too damped to count as a plasmon. The lowest zero that is sharp, or has little loss, is the plasmon at 10.59 eV.", "For light polarised across c, the ε₂ of the transitions between bands is already over 1 at 0.3 eV, the lowest energy that is looked at, so no onset is given. A clear window, in which it stays under 1 just above the plasmon, is looked for only where the plasmon lies under 5 eV.", "At 633 nm, depending on the polarisation, it reflects 60% across c and 52% along c, a contrast of 8 points.", "The absorption of a small sphere of it in water has no strong, clear peak between 0.5 and 5 eV, but rises to 97 μm² per μm³ by 5 eV. The sphere's plasmon needs ε₁ near −3.5 and a small ε₂.", "From 1.97 eV to 2.88 eV, ε₁ is negative for one polarisation and positive for another, and that is the widest of several such stretches. But to count as hyperbolic it has to be larger in size than ε₂ in both, and no such range is 0.05 eV wide. Within that stretch it comes nearest at 2.68 eV, where ε is −5.2 + 21i across c and 2.2 + 19i along c."]}, "run_times": {"this_property": ["r²SCAN single point with independent-particle optics (10 atoms, 256 k-points, 91 empty bands, k·p interpolation between the k-points): 26 min on 4 vCPUs (Intel Xeon)."]}}